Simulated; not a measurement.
{"formula": "Mg2NiO4", "space_group": "Imma", "property": "dielectric response", "method": {"name": "r²SCAN+U (U = 2.4 eV on Ni) perturbation theory, at 0 K", "program": "dft", "known_error": "In our tests against measurements, in r²SCAN without a U, electronic permittivities over 5, in transition metals' compounds, were typically 16% too high (12 crystals), and static ones under 20 in those compounds were 13% off (10, mostly measured at room temperature)."}, "notes": ["In our tests on crystals that have gaps under 1.5 eV and no Pb or Bi, the electronic permittivity was up to 40% off.", "The indices and the reflectance, at normal incidence, hold well below the gap and above the vibrations, and the polarisability is by Clausius and Mossotti's relation. A single permittivity is a mean over directions, and the single index and the reflectance follow from the mean electronic permittivity. The principal indices are listed lowest first, and the birefringence is their spread.", "Tensors have x along a and y in the plane of a and b, and a Born tensor is that of the atom at its site's listed position, with a row for each direction of the field. An element's sites are numbered in the structure's order.", "The listed frequencies are harmonic, at Γ and transverse, with each degenerate set given once. Stability away from Γ wasn't calculated.", "The remaining notes are on the crystal's structure and ground state.", "In a compound of low-spin Fe, Co or Ni without moments, the gap in r²SCAN+U can be too wide as well as too narrow."], "values": {"static_permittivity": 9.82, "electronic_permittivity": 5.4, "ionic_permittivity": 4.42, "refractive_index": 2.32, "principal_refractive_indices": [2.018, 2.259, 2.648], "birefringence": 0.63, "reflectance_below_the_gap": 0.159, "electronic_polarisability_Å3_per_formula_unit": 9.96, "static_permittivity_tensor": [[12.1, 0, 0], [0, 8.86, 0], [0, 0, 8.52]], "electronic_permittivity_tensor": [[7.01, 0, 0], [0, 4.07, 0], [0, 0, 5.1]], "born_charges_e": [{"site": "Mg1", "mean": 1.85, "tensor": [[1.84, 0, 0], [0, 1.93, 0.86], [0, 1.48, 1.8]]}, {"site": "Mg2", "mean": 2.23, "tensor": [[1.63, 0, 0], [0, 2.66, 0], [0, 0, 2.4]]}, {"site": "Ni", "mean": 2.41, "tensor": [[4.4, 0, 0.1], [0, 0.84, 0], [0.15, 0, 1.98]]}, {"site": "O1", "mean": -1.64, "tensor": [[-2.69, 0, 0], [0, -1.58, 0.13], [0, -0.09, -0.66]]}, {"site": "O2", "mean": -1.6, "tensor": [[-1.24, 0, -0.15], [0, -1.14, 0], [0.12, 0, -2.43]]}], "infrared_active_frequencies_cm-1": [215, 229, 235, 267, 271, 340, 364, 437, 457, 471, 471, 489, 509, 525, 543, 569, 597, 617, 684, 709], "permittivity_that_each_adds": [0.63, 0.12, 0.01, 0.16, 0.08, 0.12, 0.43, 0.04, 0.06, 1.11, 0.03, 0.35, 0.09, 0.2, 0.22, 0.2, 0.15, 0.18, 0.12, 0.12], "other_optical_frequencies_cm-1": [236, 264, 284, 287, 355, 357, 360, 422, 439, 445, 456, 497, 535, 545, 548, 560, 602, 680, 706], "highest_polar_longitudinal_frequency_cm-1": 758}, "structure": {"cell": {"a": 5.778, "b": 5.806, "c": 8.367}, "sites": [["Mg", "4a", 0, 0, 0], ["Mg", "4e", 0, 0.25, 0.6069], ["Ni", "4c", 0.25, 0.25, 0.25], ["O", "8h", 0, 0.0339, 0.2494], ["O", "8i", 0.2349, 0.25, 0.0271]], "relaxed_in": "r²SCAN+U (U = 2.4 eV on Ni)", "starting_structure": "a guess, made by putting other elements into another crystal's structure, and relaxing or resizing it with learned potentials"}, "ground_state": {"method": "r²SCAN+U", "program": "dft", "energy_above_hull_meV_per_atom": 95, "magnetic_order": "none"}, "notes_on_the_results": {"notes": ["The least direct gap is only 1.01 eV in r²SCAN+U, whose gaps are usually too narrow, so the electronic permittivity and the figures that follow from it may be too large. In our tests r²SCAN's ε∞ was 7% above measurement in GaAs, but 29% in Cu₂O, whose band edge has d states.", "Of the 4.42 that the ions add to the mean permittivity, 1.11 comes from the vibration at 471 cm⁻¹ (kinetic energy 69% O and 31% Ni), 0.63 from that at 215 cm⁻¹ (76% Mg and 24% O) and 0.43 from that at 364 cm⁻¹ (69% Mg, 18% O and 13% Ni). The polar vibrations' mean frequency, weighted by what each adds and taken over inverse squares, is 357 cm⁻¹.", "The lowest optical vibration's kinetic energy is 76% Mg and 24% O, and the highest one's 82% O and 14% Mg.", "The structure's symmetry forbids piezoelectricity."]}, "run_times": {"this_property": ["r²SCAN+U DFPT Γ-point phonons, permittivity and Born charges with their ground state (14 atoms, 180 k-points, 720-point k-mesh for the field's response in a reduced basis): 17 min on 16 vCPUs (AMD EPYC)."]}}